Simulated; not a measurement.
{"material": "amorphous SiO₂/largely crystalline HfO₂ with an oxide layer of 75% Gd and 25% Ca", "family": "dipole layers between amorphous silica and largely crystalline hafnia", "design": {"dopant": "Gd", "codopant": "Ca", "share": 25}, "added_cations_1e14_per_cm2": {"Ca": 1.81, "Gd": 5.44}, "method": "Learned potentials made this structure. NEP89 quenched the two films, and PET-MAD relaxed them, and then, with every mass set to 25 u, melted the middle of the stack at 5000 K, held it at 3200 K for 4.5 ps, cooled it to 1400 K in 9 ps and then to 100 K, and relaxed it. r²SCAN in VASP at 420 eV (PAW, Γ point, dipole correction) then relaxed it for up to 12 steps, towards 0.12 eV/Å. Atoms tagged 0 stayed where the potentials put them, and those tagged 2 moved as one body. A threshold shift is the vacuum step of a blank, which is the same stack with a layer of HfO₂, less this stack's. The learned potential is poor for open 4f shells, so it melted Y in place of Gd, and only the DFT relaxation tells the two apart. There Gd is trivalent, with its 4f electrons held in the core, so their levels are left out of the gap. Our DFT code has no PAW file of Eu, Gd or Yb with 4f in the core, so VASP calculated these cells. The undoped ones are our DFT code's.", "check_against_measurements": "This method missed its check: for six elements, differences between mean shifts were 0.32 V off, where 0.25 was allowed and predicting no change gives 0.44. That supports a large change's direction, and not its size. The other quantities are unchecked. No measured shift was compared for Ca. Measured with Gd alone, in other stacks: about −0.35 V from a cap of unknown dose, though +0.11 V without the gate's silicon overlayer (Caraveo-Frescas et al., Applied Physics Letters, 2012).", "limits": "There is no silicon channel, gate metal or fixed charge, and the layer was put at the interface by hand. The potentials have no explicit long-range electrostatics. PET-MAD's energies favour large dipoles more than r²SCAN's do, so it probably exaggerates differences between layers. The slab's free faces can set its gap. The melt's height is fixed by an assumed volume for each oxide, which the added thickness mostly repeats.", "note": "This is one small glass. Its step scatters from glass to glass by 0.6 to 1.2 V, depending on the layer, so only the mean of many is a prediction. A state's shares are of its weight inside VASP's PAW spheres, and another division would give other shares.", "zero_of_the_shifts": "The blank only adds HfO₂ to HfO₂, which should shift nothing, yet its vacuum step lies 0.26 ± 0.05 V from that of the stack with no layer, for an unknown cause. So the zero of these shifts is unsure by about that much, and those from the blank were mostly more negative than the measured ones.", "threshold_shift_of_all_cells_V": {"mean": -0.67, "standard_error": 0.079, "cells": 127, "mean_from_the_stack_with_no_layer": -0.409}, "r2SCAN": {"vacuum_step_hafnia_less_silica_eV": -2.041, "slab_gap_eV": 3.599, "highest_filled_state_shares": {"Si": 0.0, "O": 0.95, "Hf": 0.01, "Gd": 0.04, "Ca": 0.0}, "lowest_empty_state_shares": {"Si": 0.0, "O": 0.14, "Hf": 0.86, "Gd": 0.0, "Ca": 0.0}, "threshold_shift_V": -0.101, "largest_force_left_eV_per_angstrom": 0.457, "dopants": {"Ca": {"effective_coordination_number": 4.66, "oxygen_bond_angstrom": 2.395, "share_of_its_oxygens_on_Si": 0.8, "share_of_its_oxygens_on_Hf": 0.3}, "Gd": {"effective_coordination_number": 5.36, "oxygen_bond_angstrom": 2.299, "share_of_its_oxygens_on_Si": 0.44, "share_of_its_oxygens_on_Hf": 0.52}}, "Si_O_Si_bridges": 41, "oxygens_on_one_Si": 14, "O_O_bonds": 0}, "structure_from_the_learned_potentials": {"cell_angstrom": [10.5, 10.5, 29.0], "elements": "Si Si O O O Si O Si Si O O Si O O Si O O O O O O Si O O Si Si Si Si O O O Si O O O O Si O Si O O O O O Si O O O Si O O Si O Si O O Si O O O Si O Si O O O O O Si O Si O Hf O Hf O O O O O O O O O Hf Hf Hf Hf O O O O O O O Hf Hf Hf O O O O O Hf Hf O O O O Hf O Hf O O O Hf O Hf Hf O Hf O O Hf O O O O Hf Hf Hf O Hf O O O O O Hf O Hf O O O Gd Ca Gd O O Ca Gd O Gd O O Gd O O O O O O Gd", "tags": "1101001110111000010010110100001001100010000000110111110001011111001110111111111111212121212221121122212222212222121221221212122121211121211112221111111111111111111", "positions_angstrom": [[7.954, 4.927, 13.092], [5.71, 7.495, 9.434], [6.332, 1.3, 5.154], [7.716, 0.117, 13.513], [5.314, 8.679, 8.362], [4.929, 1.329, 6.008], [10.369, 0.024, 13.536], [8.708, 3.928, 10.453], [9.051, 9.704, 13.124], [9.841, 3.925, 6.881], [5.611, 1.478, 12.63], [6.351, 0.053, 12.474], [2.026, 5.288, 9.699], [1.359, 10.039, 5.401], [8.41, 9.022, 7.348], [3.289, 8.158, 5.581], [5.456, 6.79, 6.378], [10.493, 6.95, 15.288], [3.045, 9.826, 7.594], [9.927, 9.384, 6.919], [4.462, 6.576, 9.989], [8.284, 3.799, 7.343], [3.012, 0.942, 12.117], [8.254, 3.498, 13.836], [10.483, 0.13, 6.046], [2.318, 7.755, 12.842], [7.74, 1.018, 5.929], [6.879, 6.454, 7.072], [4.402, 2.863, 6.088], [0.426, 1.409, 6.916], [1.467, 3.476, 11.453], [3.821, 6.833, 6.36], [3.861, 0.31, 5.318], [8.886, 8.253, 13.847], [9.17, 2.508, 11.027], [8.003, 7.577, 6.743], [0.567, 2.962, 7.308], [3.082, 6.84, 7.839], [0.929, 4.135, 10.084], [7.867, 2.301, 6.915], [8.279, 9.181, 8.94], [9.19, 0.723, 5.175], [6.716, 6.516, 8.691], [3.444, 5.372, 5.734], [4.472, 10.071, 8.367], [1.948, 3.514, 6.733], [9.258, 1.763, 15.56], [4.008, 10.359, 9.9], [2.856, 9.693, 5.964], [9.45, 0.079, 19.978], [8.983, 9.287, 11.524], [3.376, 5.774, 9.01], [6.635, 8.03, 10.664], [9.497, 3.213, 14.865], [8.104, 3.951, 8.935], [0.556, 2.949, 8.926], [3.469, 4.04, 6.683], [2.83, 8.776, 11.674], [7.447, 10.14, 6.71], [6.878, 5.83, 13.872], [4.083, 1.595, 13.17], [1.296, 0.148, 10.496], [10.059, 7.111, 13.744], [0.706, 7.449, 12.668], [3.98, 4.497, 8.188], [5.157, 0.792, 7.542], [9.399, 5.708, 13.285], [6.902, 0.07, 10.909], [2.756, 10.264, 10.98], [7.414, 4.981, 6.647], [7.754, 9.277, 10.464], [10.029, 4.911, 10.327], [7.49, 6.37, 19.582], [9.133, 9.829, 16.596], [7.818, 1.257, 19.797], [5.863, 7.846, 20.118], [9.284, 7.803, 20.074], [7.458, 4.93, 17.862], [4.029, 0.65, 14.474], [2.312, 0.227, 20.02], [2.451, 5.422, 19.343], [7.835, 2.345, 18.1], [2.327, 9.549, 23.837], [7.545, 7.629, 17.953], [2.325, 2.864, 22.312], [4.042, 0.623, 16.369], [5.824, 8.113, 22.317], [9.39, 9.18, 18.47], [4.075, 6.71, 21.831], [5.649, 5.24, 19.514], [9.326, 9.545, 23.842], [7.575, 9.232, 22.024], [2.324, 1.488, 23.784], [9.222, 5.304, 19.779], [2.427, 1.788, 16.539], [4.077, 0.199, 23.409], [2.374, 9.266, 18.655], [9.354, 3.942, 18.191], [2.326, 6.739, 23.787], [0.575, 9.232, 22.021], [0.578, 6.711, 21.83], [3.999, 7.731, 18.129], [0.575, 3.982, 22.019], [5.825, 2.865, 22.312], [7.576, 0.198, 23.41], [2.323, 4.297, 23.838], [7.574, 6.712, 21.831], [0.391, 5.246, 17.949], [4.074, 1.461, 21.828], [7.576, 5.448, 23.41], [0.578, 1.46, 21.826], [9.326, 2.864, 22.311], [9.352, 2.648, 20.175], [5.827, 4.293, 23.841], [5.745, 9.68, 16.376], [4.075, 5.448, 23.412], [7.577, 1.46, 21.827], [5.816, 8.883, 18.17], [0.576, 5.448, 23.409], [9.326, 6.735, 23.784], [0.585, 1.386, 19.688], [4.076, 3.983, 22.024], [2.205, 2.692, 20.199], [9.326, 8.114, 22.316], [4.355, 10.451, 18.58], [4.079, 9.235, 22.02], [9.326, 1.484, 23.78], [9.32, 4.268, 16.097], [2.327, 8.115, 22.314], [3.862, 1.598, 19.758], [0.576, 0.199, 23.408], [2.344, 7.862, 20.218], [4.048, 6.48, 19.751], [0.334, 2.538, 18.019], [5.825, 9.542, 23.846], [7.307, 10.162, 18.694], [9.326, 4.295, 23.839], [2.569, 9.592, 16.662], [6.042, 3.404, 18.17], [5.918, 2.306, 20.014], [0.58, 6.416, 19.592], [5.827, 1.483, 23.779], [7.576, 3.983, 22.022], [5.823, 6.734, 23.787], [0.581, 0.566, 15.992], [8.203, 6.284, 15.932], [1.975, 7.243, 16.104], [0.71, 7.908, 18.177], [0.628, 10.399, 18.204], [5.355, 7.112, 12.69], [2.151, 3.863, 17.473], [0.44, 3.087, 14.13], [0.407, 1.566, 11.861], [4.06, 3.098, 18.402], [5.594, 9.24, 12.881], [2.178, 4.455, 13.548], [7.671, 4.684, 11.504], [3.117, 6.337, 12.709], [2.534, 8.261, 14.344], [2.498, 5.162, 15.752], [5.682, 2.011, 16.67], [3.717, 3.104, 13.483], [7.445, 0.645, 16.006]]}, "structure_after_r2SCAN": {"cell_angstrom": [10.5, 10.5, 29.0], "elements": "Si Si O O O Si O Si Si O O Si O O Si O O O O O O Si O O Si Si Si Si O O O Si O O O O Si O Si O O O O O Si O O O Si O O Si O Si O O Si O O O Si O Si O O O O O Si O Si O Hf O Hf O O O O O O O O O Hf Hf Hf Hf O O O O O O O Hf Hf Hf O O O O O Hf Hf O O O O Hf O Hf O O O Hf O Hf Hf O Hf O O Hf O O O O Hf Hf Hf O Hf O O O O O Hf O Hf O O O Gd Ca Gd O O Ca Gd O Gd O O Gd O O O O O O Gd", "tags": "1101001110111000010010110100001001100010000000110111110001011111001110111111111111212121212221121122212222212222121221221212122121211121211112221111111111111111111", "positions_angstrom": [[7.917, 4.902, 13.012], [5.71, 7.493, 9.426], [6.332, 1.3, 5.154], [7.539, 0.014, 13.51], [5.314, 8.679, 8.362], [4.929, 1.329, 6.008], [10.233, 0.029, 13.541], [8.668, 3.933, 10.437], [8.921, 9.7, 13.12], [9.841, 3.925, 6.881], [5.39, 1.316, 12.768], [6.177, -0.065, 12.486], [2.028, 5.24, 9.717], [1.359, 10.039, 5.401], [8.41, 9.022, 7.348], [3.289, 8.158, 5.581], [5.456, 6.79, 6.378], [10.417, 6.922, 15.165], [3.045, 9.826, 7.594], [9.927, 9.384, 6.919], [4.463, 6.568, 9.984], [8.284, 3.799, 7.343], [2.832, 0.92, 11.956], [8.241, 3.438, 13.647], [10.483, 0.13, 6.046], [2.271, 7.684, 12.706], [7.74, 1.018, 5.929], [6.879, 6.454, 7.072], [4.402, 2.863, 6.088], [0.426, 1.409, 6.916], [1.315, 3.396, 11.468], [3.821, 6.833, 6.36], [3.861, 0.31, 5.318], [8.785, 8.189, 13.713], [9.074, 2.482, 10.968], [8.003, 7.577, 6.743], [0.567, 2.962, 7.308], [3.082, 6.84, 7.839], [0.892, 4.12, 10.09], [7.867, 2.301, 6.915], [8.279, 9.181, 8.94], [9.19, 0.723, 5.175], [6.716, 6.516, 8.691], [3.444, 5.372, 5.734], [4.472, 10.071, 8.367], [1.948, 3.514, 6.733], [8.921, 1.72, 15.482], [4.004, 10.35, 9.888], [2.856, 9.693, 5.964], [9.082, 0.07, 19.753], [8.944, 9.426, 11.487], [3.362, 5.766, 9.013], [6.641, 8.013, 10.662], [9.302, 3.157, 14.852], [8.104, 3.951, 8.935], [0.556, 2.949, 8.926], [3.469, 4.04, 6.683], [2.763, 8.727, 11.559], [7.447, 10.14, 6.71], [6.846, 5.786, 13.822], [3.814, 1.57, 13.094], [1.236, 0.017, 10.275], [9.995, 7.084, 13.626], [0.641, 7.458, 12.566], [3.98, 4.497, 8.188], [5.157, 0.792, 7.542], [9.379, 5.658, 13.172], [6.753, 0.028, 10.926], [2.682, 10.196, 10.847], [7.414, 4.981, 6.647], [7.7, 9.303, 10.442], [9.999, 4.909, 10.33], [7.172, 6.339, 19.418], [8.874, 9.728, 16.421], [7.462, 1.235, 19.573], [5.503, 7.844, 19.927], [8.929, 7.789, 19.902], [7.148, 4.924, 17.751], [3.387, 0.739, 14.424], [1.972, 0.234, 19.841], [2.084, 5.424, 19.212], [7.493, 2.329, 17.892], [1.963, 9.508, 23.605], [7.242, 7.619, 17.801], [1.96, 2.824, 22.08], [3.776, 0.464, 16.282], [5.46, 8.073, 22.086], [9.091, 9.134, 18.295], [3.711, 6.67, 21.6], [5.353, 5.255, 19.391], [8.962, 9.504, 23.61], [7.21, 9.192, 21.793], [1.96, 1.448, 23.552], [8.886, 5.286, 19.653], [2.282, 1.592, 17.066], [3.713, 0.159, 23.177], [2.034, 9.258, 18.516], [8.996, 3.921, 18.065], [1.961, 6.698, 23.555], [0.211, 9.191, 21.79], [0.214, 6.67, 21.599], [3.683, 7.645, 17.919], [0.211, 3.941, 21.787], [5.461, 2.825, 22.08], [7.212, 0.157, 23.178], [1.958, 4.256, 23.606], [7.209, 6.672, 21.599], [0.031, 5.208, 17.819], [3.71, 1.42, 21.596], [7.211, 5.408, 23.179], [0.213, 1.42, 21.594], [8.961, 2.824, 22.08], [8.987, 2.623, 19.961], [5.462, 4.253, 23.609], [5.375, 9.591, 16.223], [3.71, 5.408, 23.181], [7.212, 1.42, 21.595], [5.49, 8.817, 18.028], [0.212, 5.407, 23.178], [8.961, 6.695, 23.553], [0.242, 1.354, 19.467], [3.711, 3.942, 21.792], [1.822, 2.683, 19.961], [8.961, 8.074, 22.084], [4.062, 10.334, 18.497], [3.714, 9.194, 21.788], [8.961, 1.444, 23.548], [8.98, 4.268, 15.995], [1.962, 8.074, 22.083], [3.487, 1.615, 19.472], [0.212, 0.159, 23.176], [2.027, 7.849, 20.02], [3.717, 6.424, 19.551], [-0.081, 2.47, 17.784], [5.46, 9.502, 23.614], [6.965, 10.186, 18.392], [8.962, 4.254, 23.607], [2.264, 9.509, 16.526], [5.699, 3.42, 18.002], [5.569, 2.252, 19.795], [0.229, 6.394, 19.421], [5.462, 1.442, 23.547], [7.212, 3.942, 21.79], [5.458, 6.693, 23.555], [0.347, 0.655, 15.896], [8.058, 6.373, 15.814], [1.92, 7.223, 16.016], [0.363, 7.879, 18.039], [0.303, 10.339, 18.067], [5.264, 6.973, 12.575], [1.827, 3.843, 17.391], [0.381, 2.972, 14.454], [0.295, 1.385, 11.654], [3.778, 3.319, 18.366], [5.424, 9.112, 12.864], [1.992, 4.444, 13.502], [7.599, 4.706, 11.432], [3.015, 6.246, 12.53], [2.561, 8.128, 14.216], [2.392, 5.095, 15.681], [5.27, 1.926, 16.629], [3.572, 3.122, 13.314], [7.157, 0.6, 16.035]]}, "run_times": ["melt and quench of 2 cells with the learned potential PET-MAD, 64 runs (163 atoms): 2,271 to 5,568 s each on 4 vCPUs (AMD EPYC, Intel Xeon).", "r²SCAN relaxation in VASP, 127 runs (163 atoms): 936 to 10,244 s each on 16 vCPUs (AMD EPYC, Intel Xeon).", "HSE06 single point in VASP, 4 runs (163 atoms): 1,462 to 2,427 s each on 16 vCPUs (AMD EPYC, Intel Xeon)."]}